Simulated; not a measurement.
{"material": "amorphous Al₆₈Hf₁₇Si₁₅ oxide", "family": "optical oxide films and glasses", "design": {"base": "Al", "second": "Si", "second_percent": 15, "third": "Hf", "third_percent": 17, "fourth": null, "fourth_percent": 0}, "nominal_atomic_percent": {"Al": 25.56, "Hf": 6.39, "O": 62.41, "Si": 5.64}, "method": "One cell of this glass, which learned potentials quenched from the melt and DFT then relaxed. One cell's values scatter about the glass's. Springs kept the hot anions from pairing. So fast a quench leaves more disorder than a real glass has, and the composition may really crystallise or unmix. VASP then calculated the cells in r²SCAN+rVV10 at one k-point, without spin. A cell counts as relaxed if no force is over 0.15 eV/Å. A learned potential proposes how the ions follow a strain or a field, and directions in which it slides are pinned. That can leave one cell's modulus a fifth too high. The moduli are Voigt's averages, an upper bound. Neighbours are counted within 1.32 times the cation's usual distance to its three nearest anions, and their means are over the cations. The mean bond length averages each kind of bond's median. The formation energy is from the elements' crystals and molecules, whose runs had their own cutoff and k-meshes, with no correction. The electrons' responses are plain r²SCAN's. The spectrum is of independent electrons on a finer mesh, with the empty bands raised by HSE06's shift. Tauc's line is fitted where α is 30,000 to 200,000 per cm, and no gap is given where it ends well below the cells' lowest transitions. The index is at 633 nm, from ε∞ in a finite field, with that spectrum's dispersion.", "check_against_measurements": {"summary": "Against measurements on dense films and bulk glasses of oxides and oxynitrides, this method's mean error, and its root-mean-square error in a change, were: density 1% low and 5% (45 cases); Young's modulus 18% low and 21% (29 cases); index 1% high and 3% (34 cases); dielectric constant κ 3% low and 37% (76 cases); Tauc gap 13% low and 23% (31 cases, and 1 with no value). Over amorphous materials of all sorts, they were 1% high and 2% for 50 bond lengths, and 1% high and 13% for 53 coordination numbers. No formation energy or thermal conductivity was compared.", "properties": {"density": {"bar": "met", "least_change_taken_as_resolved": "12%"}, "Young's modulus": {"bar": "missed, with an error in a change of 21% (23% among films), against a bar of 11% and 64% for predicting no change", "least_change_taken_as_resolved": "26%"}, "refractive index": {"bar": "missed, with an error in a change of 4.1% among films, against a bar of 3.5% and 19% for predicting no change", "least_change_taken_as_resolved": "7%"}, "dielectric constant κ": {"bar": "missed, with an error in a change of 37% (45% among films), against a bar of 15% and 90% for predicting no change", "least_change_taken_as_resolved": "57%"}, "Tauc gap": {"bar": "missed, with an error in a change of 23%, against a bar of 9% and 39% for predicting no change", "least_change_taken_as_resolved": "26%"}, "mean bond length": {"bar": "missed, with an error in a change of 2.7% among films, against a bar of 2% and 22% for predicting no change", "least_change_taken_as_resolved": "4%"}, "mean coordination number": {"bar": "missed, with an error in a change of 13% (15% among films), against a bar of 10% and 69% for predicting no change", "least_change_taken_as_resolved": "17%"}}}, "atoms_in_the_cell": {"Al": 26, "Hf": 6, "O": 63, "Si": 6}, "density_g_per_cm3": 4.492, "youngs_modulus_gpa": 146.758, "mean_coordination": 4.868, "mean_bond_length_angstrom": 1.86, "formation_energy_ev_per_atom": -3.256, "bulk_modulus_gpa": 115.038, "shear_modulus_gpa": 56.999, "failures": [], "structure_from_the_learned_potential": {"cubic_cell_side_angstrom": 10.302, "positions_angstrom": {"Al": [[2.177, 1.721, 0.031], [1.798, 8.855, 4.069], [8.056, 10.09, 7.661], [0.167, 5.132, 8.906], [4.339, 7.63, 0.924], [5.619, 5.177, 1.172], [8.488, 4.634, 6.576], [2.997, 4.072, 2.394], [3.809, 5.858, 7.34], [8.967, 1.684, 5.71], [9.098, 7.338, 7.203], [7.742, 4.352, 10.195], [3.178, 1.037, 7.424], [1.697, 8.932, 0.981], [6.161, 6.479, 5.824], [10.266, 4.939, 1.51], [2.45, 6.183, 5.038], [1.295, 3.58, 6.744], [3.305, 1.796, 4.722], [1.816, 7.788, 8.786], [6.543, 7.232, 8.879], [5.859, 1.849, 1.265], [2.716, 4.994, 10.09], [4.77, 4.673, 4.195], [7.571, 8.94, 4.915], [4.633, 3.284, 9.263]], "Hf": [[4.202, 8.814, 6.419], [7.607, 7.372, 2.282], [7.879, 3.889, 3.452], [6.004, 2.41, 6.385], [0.46, 1.872, 2.664], [10.02, 1.947, 8.834]], "O": [[1.018, 3.632, 8.561], [5.431, 6.958, 7.52], [1.531, 6.11, 9.332], [3.861, 4.743, 8.67], [7.765, 6.353, 6.503], [4.61, 2.204, 7.926], [7.357, 4.766, 1.671], [4.502, 5.736, 5.683], [9.532, 6.196, 2.516], [10.021, 0.583, 7.018], [3.984, 5.852, 0.674], [4.406, 0.61, 5.889], [0.776, 6.688, 4.717], [5.516, 8.269, 10.004], [4.827, 4.092, 2.43], [7.611, 1.3, 6.984], [9.099, 4.955, 4.771], [8.418, 7.701, 8.846], [9.661, 3.551, 2.4], [2.368, 0.369, 1.223], [6.494, 5.308, 4.258], [3.038, 7.92, 4.951], [2.322, 2.233, 6.199], [2.266, 9.883, 6.723], [1.683, 4.7, 1.313], [2.198, 5.086, 6.443], [6.852, 4.013, 7.099], [5.661, 0.653, 10.289], [8.488, 7.524, 4.201], [2.757, 0.165, 3.801], [10.169, 1.943, 4.449], [0.427, 8.255, 7.497], [4.621, 1.299, 2.378], [9.744, 5.662, 7.464], [6.536, 9.4, 8.164], [9.428, 5.176, 0.003], [4.103, 9.907, 8.328], [5.962, 8.242, 5.317], [2.362, 2.62, 3.207], [8.113, 0.333, 4.613], [8.437, 8.392, 0.904], [7.16, 9.273, 2.953], [5.946, 3.348, 0.164], [3.026, 7.444, 7.537], [4.667, 3.024, 4.911], [0.43, 9.369, 4.995], [8.918, 10.275, 9.246], [7.555, 2.727, 4.962], [3.285, 3.09, 0.182], [9.478, 0.352, 2.277], [1.332, 8.363, 2.507], [8.44, 8.851, 6.474], [0.506, 2.037, 0.441], [2.868, 8.185, 10.233], [0.479, 8.637, 10.016], [9.717, 3.149, 6.717], [1.923, 1.199, 8.728], [3.072, 5.24, 3.709], [6.647, 5.725, 9.8], [8.505, 2.995, 9.372], [4.095, 8.927, 2.097], [7.278, 1.763, 2.366], [5.771, 6.87, 1.905]], "Si": [[0.681, 9.616, 6.541], [5.408, 9.762, 9.269], [3.601, 0.092, 2.379], [9.661, 6.371, 4.143], [8.03, 0.391, 2.96], [9.172, 8.785, 9.867]]}}, "structure_relaxed_by_dft": {"cubic_cell_side_angstrom": 10.292, "positions_angstrom": {"Al": [[2.176, 1.725, 0.029], [1.793, 8.842, 4.065], [8.053, 10.076, 7.653], [0.167, 5.123, 8.896], [4.33, 7.619, 0.934], [5.615, 5.183, 1.171], [8.467, 4.621, 6.564], [3.005, 4.069, 2.372], [3.808, 5.857, 7.331], [8.955, 1.689, 5.703], [9.087, 7.321, 7.195], [7.727, 4.353, 10.176], [3.171, 1.039, 7.415], [1.693, 8.93, 0.976], [6.153, 6.471, 5.809], [10.253, 4.925, 1.502], [2.468, 6.177, 5.027], [1.293, 3.58, 6.734], [3.302, 1.802, 4.714], [1.813, 7.782, 8.778], [6.531, 7.235, 8.868], [5.851, 1.863, 1.273], [2.709, 4.988, 10.069], [4.773, 4.674, 4.181], [7.57, 8.926, 4.905], [4.641, 3.287, 9.251]], "Hf": [[4.204, 8.806, 6.417], [7.602, 7.336, 2.29], [7.882, 3.871, 3.439], [5.992, 2.403, 6.38], [0.477, 1.864, 2.654], [10.007, 1.937, 8.819]], "O": [[1.027, 3.628, 8.556], [5.423, 6.96, 7.505], [1.527, 6.106, 9.319], [3.862, 4.741, 8.658], [7.754, 6.341, 6.49], [4.601, 2.195, 7.927], [7.36, 4.783, 1.671], [4.489, 5.738, 5.667], [9.528, 6.179, 2.516], [10.007, 0.579, 7.015], [3.971, 5.842, 0.679], [4.41, 0.618, 5.884], [0.79, 6.678, 4.71], [5.503, 8.262, 9.998], [4.84, 4.079, 2.422], [7.602, 1.298, 6.983], [9.1, 4.936, 4.764], [8.404, 7.689, 8.835], [9.652, 3.539, 2.391], [2.376, 0.371, 1.219], [6.493, 5.313, 4.252], [3.043, 7.916, 4.936], [2.317, 2.233, 6.192], [2.268, 9.873, 6.71], [1.678, 4.685, 1.299], [2.197, 5.083, 6.436], [6.826, 4.013, 7.119], [5.655, 0.663, 10.287], [8.486, 7.511, 4.202], [2.738, 0.174, 3.802], [10.144, 1.951, 4.433], [0.427, 8.241, 7.494], [4.627, 1.296, 2.39], [9.732, 5.646, 7.453], [6.535, 9.382, 8.166], [9.413, 5.174, 10.289], [4.102, 9.903, 8.319], [5.958, 8.24, 5.312], [2.37, 2.62, 3.196], [8.098, 0.339, 4.615], [8.416, 8.368, 0.907], [7.157, 9.253, 2.954], [5.948, 3.354, 0.166], [3.022, 7.444, 7.529], [4.662, 3.029, 4.907], [0.424, 9.348, 4.99], [8.904, 10.263, 9.244], [7.549, 2.746, 4.981], [3.291, 3.087, 0.183], [9.466, 0.352, 2.269], [1.318, 8.363, 2.502], [8.435, 8.837, 6.469], [0.507, 2.039, 0.447], [2.866, 8.179, 10.224], [0.476, 8.627, 10.005], [9.707, 3.141, 6.718], [1.911, 1.188, 8.72], [3.076, 5.234, 3.689], [6.632, 5.729, 9.794], [8.493, 2.995, 9.362], [4.085, 8.912, 2.112], [7.27, 1.773, 2.377], [5.754, 6.867, 1.912]], "Si": [[0.68, 9.602, 6.535], [5.403, 9.757, 9.268], [3.599, 0.093, 2.387], [9.66, 6.358, 4.143], [8.018, 0.387, 2.96], [9.154, 8.769, 9.864]]}}, "run_times": ["melt and quench on the learned potential PET-MAD-S 1.6 (with VASP's single points, to correct its pressure), 6 runs (101 to 104 atoms): 3,765 to 10,303 s each on 4 vCPUs (AMD EPYC, Intel Xeon).", "r²SCAN+rVV10 relaxation in VASP, 6 runs (101 to 104 atoms): 305 to 1,709 s each on 16 vCPUs (AMD EPYC).", "r²SCAN response to a field in VASP, 4 runs (101 to 104 atoms): 900 to 1,355 s each on 16 vCPUs (AMD EPYC, Intel Xeon).", "r²SCAN+rVV10 force constants in VASP, 4 runs (101 to 104 atoms): 488 to 834 s each on 16 vCPUs (AMD EPYC).", "r²SCAN+rVV10 elastic constants in VASP, 6 runs (101 to 104 atoms): 801 to 1,165 s each on 16 vCPUs (AMD EPYC).", "HSE06 levels in VASP, 4 runs (101 to 104 atoms): 133 to 155 s each on 16 vCPUs (AMD EPYC).", "r²SCAN optical spectrum in VASP, 4 runs (101 to 104 atoms): 442 to 1,004 s each on 16 vCPUs (AMD EPYC)."]}